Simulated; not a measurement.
{"formula": "CuAuAl2O4", "space_group": "P-6m2", "property": "Seebeck coefficient against doping and temperature", "of": {"carriers": "electrons"}, "method": {"name": "Boltzmann equation at a constant relaxation time, on r²SCAN's bands with spin–orbit coupling", "program": "The DFT code and BoltzTraP2 26.3.1", "known_error": "In our only tests with gaps over 1 eV in r²SCAN, on three oxides and TiCoSb, whose gaps reach 2.2 eV, it fell short of all 14 measured coefficients, typically by a third. Our checks add no k-points between the lines that a note describes, so a value can occasionally be off by several times what they show, above all where many bands cross near an edge, as in a supercell."}, "notes": ["Each mass is that of one parabolic band with as many electrons and the same conductivity or Seebeck coefficient.", "The values without an axis are for grains of all orientations side by side.", "While one sign of carrier conducts, the coefficient depends on how the relaxation time changes with energy, and not on its length. The second set of values has scattering in proportion to the density of states, which in doped crystals missed measurements by more, nearly always falling short, and sometimes had the wrong sign.", "The highest power factor is sought among the dopings of 10¹⁷ to 10²¹ per cm³ that give the coefficient the carriers' own sign, and leave the Fermi level within 0.5 eV of the gap.", "Doping only moves the Fermi level in the static crystal's bands, which is crude at 10²¹ per cm³. Phonon drag and polarons are left out, and whether the crystal can be so doped or so heated isn't calculated.", "The remaining notes are on the crystal's structure and ground state.", "r²SCAN binds monovalent Cu in oxides too weakly against divalent Cu and the metal, by about 0.1 eV for each Cu atom in our test against measurement. So it makes Cu₂O unstable against CuO and Cu, though the real one is stable.", "r²SCAN puts Cu's and Ag's filled d levels too high, so such a compound's gap is typically 0.8 to 1.5 eV too narrow, and can close."], "caution": "Some of these results are doubtful; see the notes after them.", "values": {"net_doping_per_cm3": [1e+18, 1e+19, 1e+20, 1e+21], "seebeck_coefficient_microvolt_per_K": {"300 K": [-484, -289, -118, -26], "600 K": [-576, -379, -192, -50], "900 K": [-619, -432, -239, -78]}, "seebeck_coefficient_with_scattering_by_density_of_states_microvolt_per_K": {"300 K": [-434, -240, -78, 5], "600 K": [-520, -323, -138, 0], "900 K": [-567, -372, -180, -16]}, "seebeck_coefficient_by_axis_microvolt_per_K": {"a": {"300 K": [-481, -286, -115, -30], "600 K": [-574, -377, -190, -62], "900 K": [-604, -436, -246, -106]}, "c": {"300 K": [-485, -290, -119, -24], "600 K": [-578, -381, -193, -44], "900 K": [-627, -430, -236, -62]}}, "conductivity_over_relaxation_time_1e18_per_ohm_m_s": {"300 K": [0.035, 0.35, 3.3, 23], "600 K": [0.032, 0.32, 3.1, 21], "900 K": [0.028, 0.28, 2.7, 18]}, "conductivity_over_relaxation_time_by_axis_1e18_per_ohm_m_s": {"a": {"300 K": [0.019, 0.19, 1.7, 11], "600 K": [0.017, 0.17, 1.6, 11], "900 K": [0.015, 0.14, 1.4, 10]}, "c": {"300 K": [0.068, 0.68, 6.6, 46], "600 K": [0.063, 0.63, 6.1, 41], "900 K": [0.055, 0.55, 5.3, 35]}}, "undoped_seebeck_coefficient_microvolt_per_K": {"600 K": 23, "900 K": 0}, "undoped_seebeck_coefficient_with_scattering_by_density_of_states_microvolt_per_K": {"600 K": -830, "900 K": -567}, "undoped_seebeck_coefficient_by_axis_microvolt_per_K": {"a": {"600 K": 652, "900 K": 458}, "c": {"600 K": -1145, "900 K": -809}}, "undoped_conductivity_over_relaxation_time_1e18_per_ohm_m_s": {"600 K": 3.7e-05, "900 K": 0.0043}, "undoped_conductivity_over_relaxation_time_by_axis_1e18_per_ohm_m_s": {"a": {"600 K": 3.6e-05, "900 K": 0.0041}, "c": {"600 K": 3.9e-05, "900 K": 0.0046}}, "undoped_carriers_of_each_sign_per_cm3": {"600 K": 610000000000000.0, "900 K": 8.3e+16}, "fermi_level_above_the_conduction_band_bottom_eV": {"300 K": [-0.08, -0.02, 0.07, 0.31], "600 K": [-0.22, -0.1, 0.04, 0.3], "900 K": [-0.38, -0.2, -0.01, 0.27]}, "conductivity_mass_in_electron_masses": {"300 K": [0.8, 0.8, 0.84, 1.2], "600 K": [0.88, 0.88, 0.92, 1.3], "900 K": [1.0, 1.0, 1.1, 1.5]}, "seebeck_mass_in_electron_masses": {"300 K": [0.93, 0.93, 0.95, 0.88], "600 K": [0.95, 0.95, 0.96, 0.84], "900 K": [0.96, 0.96, 0.96, 0.91]}, "highest_power_factor_over_relaxation_time_1e10_W_per_m_K2_s": {"300 K": 4.7, "600 K": 12, "900 K": 18}, "doping_at_that_power_factor_per_cm3": {"300 K": 7e+19, "600 K": 2e+20, "900 K": 3e+20}, "seebeck_coefficient_at_that_power_factor_microvolt_per_K": {"300 K": -137, "600 K": -150, "900 K": -166}, "gap_of_these_bands_eV": 1.3}, "structure": {"cell": {"a": 2.875, "c": 11.766}, "sites": [["Cu", "1a", 0, 0, 0], ["Au", "1d", "1/3", "2/3", 0.5], ["Al", "2i", "2/3", "1/3", 0.2394], ["O", "2g", 0, 0, 0.158], ["O", "2h", "1/3", "2/3", 0.3198]], "relaxed_in": "r²SCAN", "starting_structure": "a calculated one from the Open Quantum Materials Database"}, "ground_state": {"method": "r²SCAN", "program": "dft", "energy_above_hull_meV_per_atom": 77, "magnetic_order": "none"}, "notes_on_the_results": {"notes": ["The undoped crystal's own electrons and holes change the coefficient by 10 μV/K or more up to 10¹⁸ per cm³ at 900 K, and the second set's often at heavier doping and lower temperature too. Those values hang on the gap, and on giving electrons and holes the same relaxation time. r²SCAN usually makes a gap too narrow. HSE06 gives these bands a gap of 2.11 eV.", "The bands have a gap of 1.30 eV, against a gap of 1.38 eV without spin–orbit coupling.", "Within 0.3 eV of their bottom, the conduction bands have minima at Γ (one valley).", "The sums count the calculated bands' states within 1.2 eV of the band edges, with BoltzTraP2's limit on the Fermi function's argument (fd._FD_XMAX) set to 60. For the second set, our script finds the mean squared velocity at each energy in bins of 0.005 meV, on up to eight randomly shifted k-meshes.", "BoltzTraP2 interpolated the bands from 417 k-points that symmetry leaves distinct, and misses further points near the edges by about 1 meV. The crystal's lattice planes lie up to 11.8 Å apart, so each k-point near a band edge was put on a line of 16 across the zone, at right angles to those planes. As a check, the sums were repeated with lines of half as many, and with a Fourier series that is smoother from one line to the next, each time with other random shifts. That changes the given tables of Seebeck coefficients and conductivities by 1% or less, with a coefficient's size taken as at least 86 μV/K and at most 500.", "The undoped values hang on the gap, and the coefficient above all on the assumption that electrons and holes have the same relaxation time. At 600 K the two sets disagree even in its sign, so the bands alone don't settle it. At 600 and 900 K they hold only for a perfect crystal, since a real one's defects can outnumber so few carriers. At 300 K so few carriers cross the gap that they aren't given."]}, "run_times": {"this_property": ["r²SCAN+SOC single point with band energies, 3 runs (8 atoms, 128 k-points): from 7 s (bands at 119 k-points) to 14 s (bands at 63 k-points) on 16 vCPUs, summing to 28 s.", "r²SCAN+SOC single point with band energies (8 atoms, 128 k-points, bands at 216 k-points): 1.7 min on 4 vCPUs (Intel Xeon).", "BoltzTraP2, band interpolation and Boltzmann transport, 3 runs (8 atoms, 8 bands): from 16 s to 20 s (both of those: 417 irreducible k-points) on 4 vCPUs (AMD EPYC), summing to 54 s.", "BoltzTraP2, band interpolation and search for valleys (8 atoms, 8 bands, 207 irreducible k-points): 5 s on 4 vCPUs (Intel Xeon).", "Together these used 18 vCPU-minutes."]}}